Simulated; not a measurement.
{"formula": "C15H9NO3", "space_group": "P-1", "property": "refractive index and optical absorption", "method": {"name": "r²SCAN+rVV10 by independent particles, moved to HSE06's gap, without excitons, local fields, phonons or spin–orbit coupling", "program": "dft", "known_error": "In our tests on three crystals of molecules or rare-gas atoms the refractive index was 6 to 9% too high, partly because their relaxed cells are denser than the measured ones."}, "notes": ["Local fields, which are strong in a molecule or a molecular ion, would lower the index most along its bonds, and can halve the birefringence, though they hardly changed a carbonate's.", "The onsets rest on HSE06's gap, which is too narrow in such crystals, and leave out excitons, which lower a real edge and so take back much of that error, or reverse it. In our two tests, that gap lay 0.3 and 0.4 eV above the measured edge of absorption.", "The remaining notes are on the crystal's structure and ground state.", "In a crystal of molecules, the gap in r²SCAN+rVV10 was typically 35 to 45% narrower than by G₀W₀ in our tests."], "structure": {"cell": {"a": 6.621, "b": 8.628, "c": 9.923, "alpha": 111.6, "beta": 99.77, "gamma": 92.56}, "sites": [["C", "2i", 0.1214, 0.2947, 0.0329], ["C", "2i", 0.17, 0.3431, 0.1928], ["C", "2i", 0.1846, 0.2213, 0.257], ["C", "2i", 0.1963, 0.5137, 0.2858], ["C", "2i", 0.2141, 0.8093, 0.3367], ["C", "2i", 0.2246, 0.2627, 0.4084], ["C", "2i", 0.2347, 0.5515, 0.4356], ["C", "2i", 0.2504, 0.4334, 0.5008], ["C", "2i", 0.2561, 0.8488, 0.5024], ["C", "2i", 0.2897, 0.5295, 0.659], ["C", "2i", 0.2955, 0.7019, 0.6816], ["C", "2i", 0.3168, 0.4845, 0.7816], ["C", "2i", 0.3243, 0.829, 0.8204], ["C", "2i", 0.3479, 0.6115, 0.9214], ["C", "2i", 0.3509, 0.7803, 0.9402], ["H", "2i", 0.0759, 0.8658, 0.3098], ["H", "2i", 0.0997, 0.3992, 0.9951], ["H", "2i", 0.1563, 0.0911, 0.1807], ["H", "2i", 0.234, 0.167, 0.455], ["H", "2i", 0.3116, 0.3533, 0.7678], ["H", "2i", 0.318, 0.9586, 0.8341], ["H", "2i", 0.3458, 0.8724, 0.3161], ["H", "2i", 0.3669, 0.5803, 0.0186], ["H", "2i", 0.3703, 0.8758, 0.0506], ["O", "2i", 0.1021, 0.1507, 0.9422], ["O", "2i", 0.1844, 0.637, 0.2329], ["O", "2i", 0.2832, 0.9945, 0.5894], ["N", "2i", 0.2619, 0.7139, 0.5427]], "relaxed_in": "r²SCAN+rVV10", "starting_structure": "a measured one from the Crystallography Open Database"}, "values": {"refractive_index_at_long_wavelengths": 1.96, "electronic_permittivity": 3.83, "refractive_index_at_589_nm": 2.07, "refractive_index_at_589_nm_by_polarisation": {"at 3° from a": 1.58, "at 11° from b": 2.16, "at 35° from c": 2.4}, "birefringence_at_long_wavelengths": 0.668, "birefringence_at_589_nm": 0.826, "abbe_number": 9.5, "onset_of_direct_absorption_at_1_per_μm_eV": 3.3, "onset_above_band_gap_eV": 0.11, "onset_of_direct_absorption_at_10_per_μm_eV": 3.34, "direct_absorption_at_589_nm_per_μm": 0, "efficiency_of_an_ideal_solar_cell_0.5_μm_thick_by_direct_absorption_percent": 2.2}, "ground_state": {"method": "r²SCAN+rVV10", "program": "dft", "energy_above_hull_meV_per_atom": 245, "magnetic_order": "none"}, "notes_on_the_results": {"notes": ["Every transition is moved up by 0.74 eV, which makes the least direct gap 3.30 eV, as in HSE06. The band gap in HSE06 is 3.19 eV, and without phonons nothing is absorbed between the two.", "The transition across r²SCAN+rVV10's least direct gap, at Γ, is weak: its Kane energy 2|p|²/m is 0.60 eV, as a mean over polarisations. The first transition at that point whose mean Kane energy is 1 eV or more lies 0.60 eV higher. But absorption is strong just above that gap, so the transition across the least direct gap doesn't describe the edge.", "Some polarisation reaches 1 per μm at 3.30 eV, and at 3.53 eV all of them do, a spread of 0.23 eV. The first polarisation lies at 36° from b and the last at 7° from a, 87° apart.", "Up to 10 eV, the mean ε₂, smoothed by 0.1 eV, has 7 peaks, of which the lowest in energy and the most prominent are 9.5 at 4.0 eV, 4.4 at 5.5 eV, 4.2 at 5.9 eV and 1.9 at 7.3 eV.", "Sunlight (AM1.5G) offers 1.1 mA/cm² above the band gap of 3.19 eV, of which a film 500 nm thick on a mirror, with no reflection at its front, absorbs 0.8 by direct transitions. With only the radiative loss of a perfect absorber with that gap, a film's efficiency would be 2.2%.", "The remaining notes are on the crystal's structure and ground state.", "Its volume ends 5% smaller than in the measured structure from which it began. The calculation leaves out thermal and zero-point expansion."]}, "run_times": {"this_property": ["HSE06 single point with band energies (56 atoms, 24 k-points, bands at 4 k-points): 71 s on 32 vCPUs (Intel Xeon).", "r²SCAN+rVV10 single point with independent-particle optics (56 atoms, 45 k-points, 222 bands, k·p interpolation between the k-points): 33 s on 16 vCPUs (AMD EPYC).", "r²SCAN+rVV10 single point with independent-particle optics (56 atoms, 45 k-points, 1 k-point for the optics, 77 empty bands): 64 s on 16 vCPUs (Intel Xeon).", "Together these used 64 vCPU-minutes."]}}